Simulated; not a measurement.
{"material": "amorphous La₀.₈Si₀.₂O₁.₆ on monolayer WS₂", "family": "amorphous insulators on monolayer channels", "design": {"channel": "WS2", "host": "La", "guest": "Si", "share": 0.2, "nitrogen": 0}, "what": "one periodic stack of amorphous La₀.₈Si₀.₂O₁.₆ and monolayer WS₂, with two interfaces", "formula": "La32W12H8O68S24Si8", "method": "A stack is periodic, with one perfect trigonal prismatic sheet of 12 formula units between the two faces of a film of the insulator. The film was melted and quenched alone by the learned potential PET-MAD, with every mass set to 25 u, and four hydrogens on each face, which extra anions balance (two H₂O in an oxide). Restraints kept it within 21 Å, the anions apart, and each hydrogen on an anion near its face. That potential, with D3's dispersion, laid the sheet on the film and set the stack's height. Then r²SCAN+rVV10 relaxed its atoms for up to about eight steps at Γ, and r²SCAN at one other k-point lined up the sheet and the film's middle by the potentials at their atoms. The insulator's edges are medians over 6 cells of the glass alone, which PET-MAD quenched and r²SCAN relaxed. They are from PBE0 with 1/ε∞ of exact exchange, in one snapshot of PET-MAD's zero-point and 300 K vibrations. The sheet is cut from the 2H crystal, as r²SCAN+rVV10 relaxes that. Its edges are the free sheet's in HSE06, each moved as spin–orbit coupling moves r²SCAN's. The code is our DFT code, but for the crystal, the spin–orbit shifts and the glass's ε∞, which are VASP's.", "check_against_measurements": {"summary": "This method failed its check, against 20 barriers for holes by photoemission on MoS₂ and WS₂ of one or more layers. A change of insulator was 1.31 eV off (root mean square), where 0.5 was allowed and predicting no change gives 1.28. The values were 1.0 eV off, and the worst, one each of TiO₂ and ZnO, 2.5 eV. Three changes of channel on silica were 0.95 eV off, against 0.57. Six conduction edges by internal photoemission were from 0.4 eV too low to 1.4 eV too high. These figures are from before hydrogen was tethered to the anions in the melt. The channel's gap, which the barrier for electrons subtracts, is unchecked, as are the density, the permittivity and the bonds.", "properties": {}}, "caveats": ["The barriers rest on the dipoles of the film's faces, which the potential and the assumed amount of hydrogen set, and the standard errors leave that out. The potential feels no long-range field, and nothing keeps a film unpolarised. So a stack's barriers are for the film's middle, between faces whose own can differ by 2 eV. An insulator that is grown on a sheet may meet it quite differently, and its screening of the sheet's gap isn't included.", "A stack has a gap if r²SCAN gives it over 0.3 eV at its one k-point. The others are averaged in, and the mean is unsound if they are the majority.", "By our own rule, a cell is partly crystallised if its cations' strongest Bragg peak is over half a perfect crystal's. Glassy ones have 0.15 to 0.4 of it, and some lie between.", "The hybrid's gaps of these glasses can miss those of real films by about 2 eV either way. Silica's is 9.9 eV against a measured 8.9 (Afanas'ev and Stesmans, 2000).", "The quick quench leaves defects in some films, such as molecules of water, or silicon with under four anions."], "this_stack": {"electron_barrier_ev": 3.354, "hole_barrier_ev": 0.389, "r2scan_gap_at_one_k_point_ev": 1.52}, "mean_of_all_stacks": {"electron_barrier_ev": 3.402, "hole_barrier_ev": 0.341, "percent_with_a_gap": 100.0}, "partly_crystallised": false, "strongest_bragg_peak_of_the_cations": 0.332, "closest_pair_across_without_hydrogen": {"atoms": "S–O", "angstrom": 2.76}, "hydrogens_on_no_anion": 0, "oxygens_with_two_or_more_hydrogens": 0, "silicons_with_under_four_anions": 0, "quench_ps": 14.7, "structure_from_learned_potential": {"lattice_angstrom": [[10.97, 0.0, 0.0], [-5.485, 9.5, 0.0], [0.0, 0.0, 24.903]], "sites_fractional": [["W", 0.1421, 0.6388, 0.0485], ["S", 0.8087, 0.3061, 0.986], ["S", 0.8095, 0.3054, 0.1122], ["W", 0.309, 0.9718, 0.0486], ["S", 0.9745, 0.638, 0.9865], ["S", 0.9768, 0.6401, 0.1117], ["W", 0.1417, 0.1384, 0.049], ["S", 0.8082, 0.8049, 0.986], ["S", 0.8094, 0.8064, 0.1116], ["W", 0.3095, 0.4724, 0.0485], ["S", 0.9764, 0.1386, 0.9856], ["S", 0.9754, 0.1389, 0.1114], ["W", 0.4756, 0.8055, 0.0492], ["S", 0.1427, 0.4723, 0.9858], ["S", 0.1424, 0.4721, 0.1107], ["W", 0.4719, 0.3013, 0.0484], ["S", 0.1422, 0.9721, 0.9865], ["S", 0.1423, 0.9719, 0.1116], ["W", 0.6418, 0.6408, 0.0493], ["S", 0.3077, 0.3046, 0.9857], ["S", 0.3081, 0.3055, 0.1115], ["W", 0.8092, 0.9722, 0.0486], ["S", 0.4763, 0.6396, 0.9863], ["S", 0.475, 0.6385, 0.1122], ["W", 0.6428, 0.1393, 0.0491], ["S", 0.3091, 0.8054, 0.9855], ["S", 0.3084, 0.8055, 0.1113], ["W", 0.8104, 0.4712, 0.0497], ["S", 0.4757, 0.1375, 0.9857], ["S", 0.4746, 0.1378, 0.1117], ["W", 0.9749, 0.8053, 0.049], ["S", 0.6422, 0.4714, 0.989], ["S", 0.6378, 0.4691, 0.1098], ["W", 0.9751, 0.305, 0.0485], ["S", 0.642, 0.9721, 0.986], ["S", 0.6429, 0.9728, 0.1119], ["O", 0.51, 0.1057, 0.5181], ["O", 0.2589, 0.3728, 0.7794], ["O", 0.9468, 0.9076, 0.4836], ["O", 0.2326, 0.5973, 0.5238], ["O", 0.5422, 0.5266, 0.6244], ["La", 0.4723, 0.0428, 0.4236], ["La", 0.3368, 0.8322, 0.5594], ["O", 0.3113, 0.7511, 0.6525], ["O", 0.6878, 0.5643, 0.8772], ["La", 0.6525, 0.1636, 0.5971], ["La", 0.2637, 0.6167, 0.4264], ["O", 0.9025, 0.3368, 0.6064], ["O", 0.0105, 0.0174, 0.8038], ["O", 0.6234, 0.5695, 0.2987], ["Si", 0.2033, 0.3232, 0.3567], ["O", 0.1011, 0.4365, 0.2381], ["La", 0.9738, 0.7495, 0.4274], ["O", 0.4999, 0.3066, 0.8456], ["La", 0.7407, 0.0506, 0.7542], ["La", 0.8131, 0.365, 0.3955], ["O", 0.2826, 0.992, 0.858], ["O", 0.8982, 0.9453, 0.6257], ["La", 0.147, 0.1203, 0.4728], ["O", 0.6629, 0.7711, 0.4015], ["O", 0.5707, 0.5442, 0.7919], ["La", 0.508, 0.4222, 0.2333], ["O", 0.8106, 0.2863, 0.4895], ["La", 0.5007, 0.0262, 0.8535], ["La", 0.5638, 0.5309, 0.3851], ["O", 0.2131, 0.1795, 0.6358], ["O", 0.6814, 0.3942, 0.5944], ["O", 0.1853, 0.5826, 0.733], ["O", 0.4047, 0.4848, 0.8765], ["O", 0.8475, 0.6041, 0.5057], ["O", 0.6116, 0.3978, 0.6953], ["Si", 0.6646, 0.4894, 0.6402], ["O", 0.0279, 0.2454, 0.512], ["O", 0.3364, 0.7676, 0.3569], ["O", 0.6619, 0.9118, 0.2828], ["O", 0.9522, 0.8707, 0.3405], ["Si", 0.2933, 0.1348, 0.5905], ["La", 0.6272, 0.1136, 0.2726], ["La", 0.5988, 0.3847, 0.5066], ["O", 0.1577, 0.5634, 0.8469], ["O", 0.9035, 0.435, 0.3041], ["O", 0.4388, 0.836, 0.4685], ["Si", 0.3032, 0.8373, 0.3068], ["La", 0.0383, 0.9924, 0.7132], ["O", 0.626, 0.8752, 0.8253], ["O", 0.1351, 0.8391, 0.7218], ["La", 0.9868, 0.4997, 0.5354], ["Si", 0.995, 0.3598, 0.2893], ["O", 0.5723, 0.1266, 0.7717], ["La", 0.7146, 0.3984, 0.7798], ["O", 0.1401, 0.7949, 0.2993], ["O", 0.2986, 0.3062, 0.3107], ["O", 0.1101, 0.398, 0.3394], ["Si", 0.8583, 0.1672, 0.4977], ["O", 0.5129, 0.7563, 0.5711], ["O", 0.8919, 0.1926, 0.2857], ["O", 0.3959, 0.0897, 0.6222], ["O", 0.8189, 0.2444, 0.8328], ["Si", 0.5261, 0.4657, 0.8508], ["O", 0.5755, 0.3112, 0.4202], ["La", 0.237, 0.1674, 0.8364], ["La", 0.3819, 0.9826, 0.7134], ["O", 0.3564, 0.2669, 0.5465], ["La", 0.002, 0.6139, 0.6851], ["La", 0.3707, 0.509, 0.5591], ["O", 0.5571, 0.2651, 0.2469], ["O", 0.5338, 0.56, 0.4896], ["O", 0.3748, 0.8238, 0.2499], ["O", 0.1809, 0.0016, 0.554], ["La", 0.7974, 0.7856, 0.8192], ["La", 0.6506, 0.8293, 0.4881], ["O", 0.7762, 0.0653, 0.549], ["O", 0.7809, 0.8639, 0.7315], ["O", 0.0817, 0.7054, 0.5885], ["O", 0.2401, 0.4707, 0.6471], ["La", 0.8169, 0.9857, 0.3558], ["O", 0.6218, 0.0, 0.6709], ["Si", 0.2957, 0.6142, 0.6832], ["O", 0.0941, 0.1645, 0.379], ["O", 0.8129, 0.0667, 0.4456], ["La", 0.9966, 0.1996, 0.6182], ["O", 0.8092, 0.64, 0.646], ["La", 0.9458, 0.8035, 0.5685], ["O", 0.8839, 0.3951, 0.7293], ["La", 0.3741, 0.3635, 0.7063], ["O", 0.7602, 0.5841, 0.2106], ["O", 0.9738, 0.7919, 0.8793], ["O", 0.0386, 0.5702, 0.436], ["O", 0.2882, 0.1389, 0.7456], ["O", 0.8017, 0.5689, 0.379], ["La", 0.1237, 0.7645, 0.8189], ["La", 0.1873, 0.0365, 0.3268], ["La", 0.0448, 0.3604, 0.7756], ["O", 0.2182, 0.9909, 0.4162], ["O", 0.6686, 0.1324, 0.3635], ["O", 0.3642, 0.8443, 0.7943], ["La", 0.654, 0.7966, 0.6519], ["O", 0.3908, 0.0081, 0.318], ["La", 0.4061, 0.6501, 0.8071], ["O", 0.3015, 0.4193, 0.4061], ["O", 0.9734, 0.1764, 0.7112], ["O", 0.8948, 0.6404, 0.7772], ["La", 0.8771, 0.6497, 0.2911], ["O", 0.444, 0.645, 0.7104], ["H", 0.0687, 0.4065, 0.2021], ["H", 0.8091, 0.5716, 0.1809], ["H", 0.3173, 0.7498, 0.2255], ["H", 0.5834, 0.8175, 0.2802], ["H", 0.1505, 0.5353, 0.884], ["H", 0.0176, 0.8585, 0.9081], ["H", 0.7022, 0.5487, 0.9144], ["H", 0.8447, 0.2439, 0.8697]]}, "structure_after_r2scan": {"lattice_angstrom": [[10.97, 0.0, 0.0], [-5.485, 9.5, 0.0], [0.0, 0.0, 24.903]], "sites_fractional": [["W", 0.0838, 0.6021, 0.0464], ["S", 0.7487, 0.2681, 0.9844], ["S", 0.7511, 0.2685, 0.111], ["W", 0.2505, 0.9352, 0.0479], ["S", 0.9159, 0.6018, 0.9843], ["S", 0.9198, 0.6029, 0.1097], ["W", 0.0833, 0.1024, 0.0481], ["S", 0.7501, 0.7682, 0.984], ["S", 0.7499, 0.7681, 0.1108], ["W", 0.2513, 0.4358, 0.0467], ["S", 0.9166, 0.1007, 0.9842], ["S", 0.916, 0.1019, 0.1107], ["W", 0.4162, 0.7685, 0.0483], ["S", 0.0835, 0.4344, 0.9836], ["S", 0.0835, 0.435, 0.1088], ["W", 0.4153, 0.2667, 0.0474], ["S", 0.0842, 0.9365, 0.9858], ["S", 0.0831, 0.9351, 0.111], ["W", 0.5827, 0.6025, 0.0474], ["S", 0.2497, 0.2676, 0.9839], ["S", 0.2505, 0.2697, 0.1107], ["W", 0.7502, 0.9345, 0.0475], ["S", 0.4174, 0.6043, 0.9845], ["S", 0.416, 0.6011, 0.1109], ["W", 0.5832, 0.1021, 0.0483], ["S", 0.2514, 0.77, 0.9841], ["S", 0.2484, 0.7671, 0.1106], ["W", 0.7503, 0.4349, 0.0481], ["S", 0.4169, 0.1008, 0.9847], ["S", 0.4163, 0.1014, 0.1113], ["W", 0.9163, 0.7683, 0.0475], ["S", 0.5817, 0.434, 0.9855], ["S", 0.5809, 0.4337, 0.1099], ["W", 0.9159, 0.2674, 0.0469], ["S", 0.5828, 0.9352, 0.9849], ["S", 0.5841, 0.9352, 0.111], ["O", 0.5238, 0.0853, 0.5242], ["O", 0.2815, 0.3869, 0.7845], ["O", 0.9712, 0.9347, 0.4867], ["O", 0.2543, 0.6202, 0.5213], ["O", 0.5607, 0.5437, 0.6228], ["La", 0.4951, 0.0696, 0.4291], ["La", 0.3587, 0.8513, 0.5595], ["O", 0.3473, 0.7724, 0.6537], ["O", 0.7219, 0.5565, 0.8761], ["La", 0.6772, 0.1861, 0.5977], ["La", 0.2781, 0.6337, 0.4214], ["O", 0.9367, 0.3711, 0.6099], ["O", 0.0449, 0.9834, 0.8052], ["O", 0.629, 0.5785, 0.2973], ["Si", 0.2089, 0.3303, 0.3548], ["O", 0.103, 0.4354, 0.2366], ["La", 0.979, 0.7743, 0.4259], ["O", 0.516, 0.3071, 0.8504], ["La", 0.7647, 0.0677, 0.7549], ["La", 0.8353, 0.3883, 0.3963], ["O", 0.2977, 0.9957, 0.8626], ["O", 0.9171, 0.965, 0.6273], ["La", 0.1702, 0.1432, 0.4738], ["O", 0.7245, 0.7919, 0.4057], ["O", 0.5885, 0.5482, 0.7972], ["La", 0.4961, 0.4139, 0.2398], ["O", 0.827, 0.3053, 0.4923], ["La", 0.519, 0.0355, 0.8518], ["La", 0.5841, 0.5524, 0.3865], ["O", 0.2357, 0.2043, 0.6347], ["O", 0.7082, 0.4178, 0.5966], ["O", 0.2035, 0.5997, 0.7335], ["O", 0.4435, 0.5017, 0.8864], ["O", 0.8641, 0.6306, 0.5062], ["O", 0.6317, 0.4216, 0.6968], ["Si", 0.6848, 0.5117, 0.6414], ["O", 0.0549, 0.2764, 0.5136], ["O", 0.3224, 0.7072, 0.3336], ["O", 0.6636, 0.914, 0.292], ["O", 0.9766, 0.8904, 0.3343], ["Si", 0.3187, 0.1591, 0.5907], ["La", 0.6235, 0.1109, 0.2789], ["La", 0.6296, 0.4309, 0.5099], ["O", 0.184, 0.5861, 0.849], ["O", 0.9061, 0.4406, 0.3008], ["O", 0.4634, 0.8485, 0.4561], ["Si", 0.3082, 0.8247, 0.3014], ["La", 0.0554, 0.9964, 0.7112], ["O", 0.6436, 0.882, 0.8304], ["O", 0.1564, 0.8485, 0.7166], ["La", 0.0104, 0.5223, 0.534], ["Si", 0.9935, 0.3603, 0.2874], ["O", 0.5921, 0.141, 0.7718], ["La", 0.7312, 0.4046, 0.7797], ["O", 0.1514, 0.8015, 0.2925], ["O", 0.296, 0.3129, 0.3054], ["O", 0.0975, 0.3868, 0.3403], ["Si", 0.8844, 0.1923, 0.4995], ["O", 0.5365, 0.7774, 0.5699], ["O", 0.8887, 0.1941, 0.2797], ["O", 0.4247, 0.1215, 0.6241], ["O", 0.8428, 0.2551, 0.8361], ["Si", 0.5514, 0.4694, 0.8561], ["O", 0.597, 0.3389, 0.4258], ["La", 0.2595, 0.1737, 0.832], ["La", 0.405, 0.9965, 0.7105], ["O", 0.3811, 0.2876, 0.5451], ["La", 0.0136, 0.6138, 0.6818], ["La", 0.3847, 0.5283, 0.5586], ["O", 0.5032, 0.2275, 0.2556], ["O", 0.546, 0.5839, 0.4874], ["O", 0.3938, 0.8647, 0.242], ["O", 0.2085, 0.0217, 0.5556], ["La", 0.8159, 0.7841, 0.818], ["La", 0.6732, 0.8542, 0.4878], ["O", 0.8066, 0.091, 0.5514], ["O", 0.8003, 0.8797, 0.7339], ["O", 0.1017, 0.7212, 0.59], ["O", 0.2631, 0.4896, 0.6489], ["La", 0.8469, 0.009, 0.3563], ["O", 0.6517, 0.0242, 0.6711], ["Si", 0.3196, 0.6326, 0.6856], ["O", 0.1127, 0.1713, 0.3793], ["O", 0.8418, 0.0947, 0.4464], ["La", 0.0172, 0.2216, 0.6218], ["O", 0.8284, 0.6638, 0.6473], ["La", 0.9731, 0.8291, 0.5696], ["O", 0.8986, 0.3939, 0.7304], ["La", 0.3913, 0.3799, 0.7064], ["O", 0.7487, 0.5411, 0.2091], ["O", 0.9843, 0.7772, 0.8851], ["O", 0.0554, 0.5966, 0.4348], ["O", 0.312, 0.153, 0.7446], ["O", 0.8181, 0.5855, 0.3744], ["La", 0.1427, 0.7824, 0.8134], ["La", 0.2169, 0.0468, 0.3262], ["La", 0.0691, 0.3823, 0.7792], ["O", 0.2362, 0.0085, 0.4183], ["O", 0.6858, 0.1572, 0.3666], ["O", 0.3871, 0.8589, 0.7926], ["La", 0.6729, 0.8144, 0.6518], ["O", 0.3988, 0.9799, 0.3308], ["La", 0.4312, 0.6644, 0.8106], ["O", 0.3137, 0.4337, 0.4013], ["O", 0.0049, 0.1903, 0.7184], ["O", 0.9115, 0.6452, 0.7742], ["La", 0.8856, 0.6599, 0.2878], ["O", 0.4647, 0.6563, 0.7145], ["H", 0.0692, 0.3874, 0.2029], ["H", 0.786, 0.4922, 0.1891], ["H", 0.3684, 0.7861, 0.2185], ["H", 0.5903, 0.8168, 0.2942], ["H", 0.1677, 0.5576, 0.8862], ["H", 0.0547, 0.8718, 0.8948], ["H", 0.7615, 0.5504, 0.9097], ["H", 0.8636, 0.2524, 0.8736]]}, "definitions": "The barrier for holes is the channel's valence edge less the insulator's, and that for electrons is the insulator's conduction edge less the channel's. By our own rule, the glass's valence edge passes over one filled level for every 20 anions, which in oxides usually puts it 0.2 to 0.7 eV under the highest, and with nitrogen can put it further. Its conduction edge passes over up to as many empty levels that are spread over fewer than ten atoms.", "run_times": ["r²SCAN and HSE06 on the channel in our DFT code, 2 runs (3 to 12 atoms): 22 to 28 s each on 16 vCPUs (AMD EPYC, Intel Xeon).", "melt, quench and vibrations of the glass with PET-MAD, 6 runs (91 atoms): 763 to 1,144 s each on 4 vCPUs (Intel Xeon).", "r²SCAN relaxation of the glass in our DFT code, 6 runs (91 atoms): 180 to 575 s each on 16 vCPUs (AMD EPYC, Intel Xeon).", "levels of the glass in our DFT code, once with HSE06 and twice with dielectric-dependent PBE0, 6 runs (91 atoms): 192 to 446 s each on 16 vCPUs (AMD EPYC, Intel Xeon).", "melt and quench of the film with PET-MAD, 16 runs (116 atoms): 871 to 2,004 s each on 4 vCPUs (AMD EPYC, Intel Xeon).", "relaxation of the sheet on the film with PET-MAD and D3, 16 runs (152 atoms): 375 to 626 s each on 4 vCPUs (AMD EPYC).", "r²SCAN+rVV10 relaxation of the stack in our DFT code, 16 runs (152 atoms): 110 to 312 s each on 16 vCPUs (AMD EPYC, Intel Xeon)."]}